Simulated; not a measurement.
{"material": "amorphous SiO₂/largely crystalline HfO₂ with an oxide layer of Gd, at 3.6×10¹⁴ cations/cm²", "family": "thinner and thicker dipole layers between amorphous silica and largely crystalline hafnia", "design": {"dopant": "Gd", "codopant": null, "share": 50, "cations": 4}, "added_cations_1e14_per_cm2": {"Gd": 3.63}, "method": "Learned potentials made this structure. NEP89 quenched the two films, and PET-MAD relaxed them, and then, with every mass set to 25 u, melted the middle of the stack at 5000 K, held it at 3200 K for 4.5 ps, cooled it to 1400 K in 9 ps and then to 100 K, and relaxed it. r²SCAN in VASP at 420 eV (PAW, Γ point, dipole correction) then relaxed it for up to 12 steps, towards 0.12 eV/Å. Atoms tagged 0 stayed where the potentials put them, and those tagged 2 moved as one body. A threshold shift is the vacuum step of a blank, which is the same stack with a layer of HfO₂, less this stack's. The learned potential is poor for open 4f shells, so it melted Y in place of Gd, and only the DFT relaxation tells the two apart. There Gd is trivalent, with its 4f electrons held in the core, so their levels are left out of the gap. Our DFT code has no PAW file of Eu, Gd or Yb with 4f in the core, so VASP calculated these cells. The undoped ones are our DFT code's. The blank's layer has as many cations as this one. What HSE06 adds to the blank is taken from a blank with eight. No cell was tested for whether bonds still join the silica to the hafnia.", "check_against_measurements": "At this dose the method failed its check. With La, Al and Y, mean shifts from the blank were 0.165 V off, where predicting no shift gives 0.166, though the three came out in the measured order. From the stack with no layer, which wasn't the check's zero, they were 0.05 V off. The measured values were interpolated or scaled from other doses, and the other elements and quantities are unchecked at this one. Measured with Gd alone, in other stacks: about −0.35 V from a cap of unknown dose, though +0.11 V without the gate's silicon overlayer (Caraveo-Frescas et al., Applied Physics Letters, 2012).", "limits": "There is no silicon channel, gate metal or fixed charge, and the layer was put at the interface by hand. The potentials have no explicit long-range electrostatics. PET-MAD's energies favour large dipoles more than r²SCAN's do, so it probably exaggerates differences between layers. The slab's free faces can set its gap. The melt's height is fixed by an assumed volume for each oxide, which the added thickness mostly repeats.", "note": "This is one small glass. Its step scatters from glass to glass by 0.6 to 1.2 V, depending on the layer, so only the mean of many is a prediction. A state's shares are of its weight inside VASP's PAW spheres, and another division would give other shares.", "zero_of_the_shifts": "The blank only adds HfO₂ to HfO₂, which should shift nothing, yet its vacuum step lies 0.21 ± 0.05 V from that of the stack with no layer, for an unknown cause. So the zero of these shifts is unsure by about that much, and those from the blank were mostly more negative than the measured ones.", "threshold_shift_of_all_cells_V": {"mean": -0.266, "standard_error": 0.08, "cells": 127, "mean_from_the_stack_with_no_layer": -0.051}, "r2SCAN": {"vacuum_step_hafnia_less_silica_eV": -0.989, "slab_gap_eV": 4.004, "highest_filled_state_shares": {"O": 0.91, "Si": 0.0, "Hf": 0.07, "Gd": 0.02}, "lowest_empty_state_shares": {"O": 0.15, "Si": 0.0, "Hf": 0.85, "Gd": 0.0}, "threshold_shift_V": -0.803, "largest_force_left_eV_per_angstrom": 0.244, "dopants": {"Gd": {"effective_coordination_number": 5.02, "oxygen_bond_angstrom": 2.281, "share_of_its_oxygens_on_Si": 0.44, "share_of_its_oxygens_on_Hf": 0.61}}, "Si_O_Si_bridges": 45, "oxygens_on_one_Si": 6, "O_O_bonds": 0}, "structure_from_the_learned_potentials": {"cell_angstrom": [10.5, 10.5, 28.0], "elements": "O Si O O O O O O O O O O O Si Si Si O O Si Si O O O O Si Si O Si Si O Si O Si O O O O Si O Si Si O O O Si O O O O O Si O O O O O O O Si O Si O Si O O Si Si Si Si O O O O Hf O O O Hf O O O Hf O O Hf O O Hf Hf O O Hf O O O O Hf O O O O Hf Hf O Hf O Hf Hf O Hf O O O Hf O O Hf O O Hf O O O Hf Hf O Hf O O O O Hf Hf O O Hf O O O O O Hf O O O O O Gd Gd O Gd Gd O O", "tags": "1001100011101111001100100000111001101100011111010110100111100001110011001211212221112211222111111221212222212112122211212211211122122112211122211111111111", "positions_angstrom": [[10.107, 9.966, 12.154], [8.002, 7.991, 6.09], [7.133, 3.147, 7.461], [7.942, 6.504, 9.536], [3.218, 4.717, 10.715], [8.863, 3.274, 5.554], [6.727, 7.056, 5.704], [1.797, 2.548, 8.54], [0.032, 7.2, 11.739], [6.178, 6.658, 14.135], [3.544, 7.658, 10.01], [3.029, 1.208, 6.626], [1.332, 9.276, 10.663], [5.764, 10.128, 12.088], [9.853, 3.484, 11.998], [7.161, 7.884, 13.86], [7.755, 9.486, 5.429], [6.931, 1.698, 5.204], [4.013, 3.861, 11.864], [3.418, 1.2, 13.053], [6.109, 5.636, 7.836], [7.339, 0.576, 7.565], [10.36, 3.564, 10.399], [2.779, 5.827, 8.442], [5.842, 5.8, 6.249], [6.678, 1.872, 8.332], [9.803, 2.257, 8.009], [6.895, 0.259, 6.006], [4.566, 8.836, 9.482], [0.613, 6.707, 14.287], [10.022, 6.512, 13.129], [10.271, 7.116, 8.222], [10.006, 3.238, 6.691], [2.035, 0.438, 12.63], [5.714, 3.583, 11.895], [5.298, 10.439, 6.008], [5.282, 5.799, 10.12], [6.887, 2.477, 11.446], [10.113, 4.796, 7.136], [2.876, 5.554, 6.842], [8.895, 7.682, 8.88], [6.968, 2.167, 9.869], [8.253, 3.092, 11.971], [4.99, 9.849, 10.7], [10.387, 8.667, 11.154], [0.157, 2.407, 12.864], [8.03, 8.326, 7.675], [3.752, 4.636, 13.227], [1.516, 6.285, 6.257], [4.651, 0.104, 13.215], [0.936, 0.172, 11.461], [4.183, 9.732, 8.174], [6.68, 0.995, 12.13], [0.881, 2.665, 6.042], [4.234, 6.1, 6.119], [9.242, 8.74, 10.016], [8.615, 7.263, 13.472], [3.582, 2.284, 11.846], [3.662, 6.015, 9.816], [3.01, 3.944, 6.649], [10.464, 6.344, 6.798], [6.355, 4.455, 5.434], [4.367, 0.51, 7.212], [9.855, 4.945, 12.718], [0.553, 1.158, 10.267], [6.37, 6.502, 9.161], [2.219, 2.569, 6.96], [7.271, 3.165, 5.848], [0.351, 2.434, 9.316], [5.899, 8.043, 9.036], [9.401, 7.14, 5.792], [5.075, 1.674, 8.114], [5.776, 7.304, 17.171], [9.196, 10.105, 22.368], [2.445, 9.691, 17.103], [2.423, 7.184, 16.864], [5.695, 8.642, 20.974], [9.425, 6.212, 18.548], [2.196, 0.865, 20.788], [2.196, 3.39, 20.976], [7.446, 0.899, 22.743], [7.414, 8.708, 17.268], [4.036, 4.457, 15.786], [0.483, 1.929, 19.164], [7.445, 7.523, 21.264], [3.944, 6.15, 22.735], [7.812, 5.068, 17.872], [3.89, 3.056, 17.169], [2.196, 10.107, 22.369], [3.947, 8.957, 22.795], [9.194, 0.859, 20.785], [5.625, 0.551, 18.722], [7.305, 2.039, 19.077], [6.912, 3.032, 15.325], [5.565, 1.783, 17.043], [7.536, 7.263, 19.112], [7.252, 3.21, 17.313], [3.946, 0.899, 22.739], [2.196, 8.64, 20.977], [5.469, 4.159, 18.065], [5.696, 6.116, 20.782], [1.944, 6.074, 18.66], [3.945, 2.274, 21.268], [9.195, 3.385, 20.979], [5.696, 4.859, 22.364], [7.442, 3.709, 22.794], [3.944, 7.526, 21.266], [0.597, 3.466, 17.662], [7.444, 8.957, 22.791], [3.996, 8.46, 17.549], [3.919, 1.904, 19.085], [0.447, 3.706, 22.794], [8.098, 0.287, 16.744], [5.696, 10.108, 22.368], [9.197, 8.636, 20.976], [0.443, 6.147, 22.744], [9.075, 0.824, 18.553], [3.953, 6.974, 19.046], [9.199, 6.109, 20.783], [2.138, 0.554, 18.649], [2.19, 6.114, 20.785], [3.946, 3.709, 22.794], [0.272, 4.762, 19.257], [0.609, 8.761, 16.689], [0.445, 7.52, 21.269], [2.569, 4.298, 18.046], [5.951, 5.993, 18.657], [0.394, 5.626, 17.089], [0.446, 8.956, 22.796], [7.445, 6.15, 22.735], [5.502, 9.795, 16.965], [2.195, 4.858, 22.367], [7.444, 2.272, 21.269], [0.513, 7.46, 19.134], [0.881, 3.536, 15.628], [0.446, 2.271, 21.268], [5.695, 3.391, 20.974], [3.976, 9.805, 19.069], [9.238, 7.847, 17.111], [0.199, 10.097, 18.214], [5.698, 0.865, 20.787], [9.196, 4.857, 22.368], [0.443, 0.897, 22.74], [2.111, 1.892, 17.148], [7.411, 9.931, 18.928], [0.333, 10.011, 15.329], [7.23, 8.925, 15.121], [1.939, 5.367, 15.297], [5.634, 4.646, 14.316], [6.606, 8.872, 12.624], [6.516, 0.639, 15.341], [0.968, 1.532, 14.711], [3.182, 1.79, 14.51], [9.231, 2.599, 17.396]]}, "structure_after_r2SCAN": {"cell_angstrom": [10.5, 10.5, 28.0], "elements": "O Si O O O O O O O O O O O Si Si Si O O Si Si O O O O Si Si O Si Si O Si O Si O O O O Si O Si Si O O O Si O O O O O Si O O O O O O O Si O Si O Si O O Si Si Si Si O O O O Hf O O O Hf O O O Hf O O Hf O O Hf Hf O O Hf O O O O Hf O O O O Hf Hf O Hf O Hf Hf O Hf O O O Hf O O Hf O O Hf O O O Hf Hf O Hf O O O O Hf Hf O O Hf O O O O O Hf O O O O O Gd Gd O Gd Gd O O", "tags": "1001100011101111001100100000111001101100011111010110100111100001110011001211212221112211222111111221212222212112122211212211211122122112211122211111111111", "positions_angstrom": [[9.871, 10.057, 12.174], [8.002, 7.991, 6.09], [7.133, 3.147, 7.461], [7.94, 6.501, 9.533], [3.185, 4.651, 10.632], [8.863, 3.274, 5.554], [6.727, 7.056, 5.704], [1.797, 2.548, 8.54], [-0.199, 7.266, 11.871], [5.682, 6.632, 13.807], [3.523, 7.644, 10.018], [3.029, 1.208, 6.626], [1.205, 9.328, 10.856], [5.676, 10.133, 12.016], [9.792, 3.439, 11.972], [6.812, 7.743, 13.696], [7.755, 9.486, 5.429], [6.931, 1.698, 5.204], [3.872, 3.736, 11.793], [3.299, 1.133, 13.095], [6.109, 5.636, 7.836], [7.339, 0.576, 7.565], [10.309, 3.558, 10.386], [2.779, 5.827, 8.442], [5.842, 5.8, 6.249], [6.678, 1.872, 8.332], [9.803, 2.257, 8.009], [6.895, 0.259, 6.006], [4.533, 8.825, 9.469], [0.159, 6.829, 14.478], [9.752, 6.481, 13.187], [10.271, 7.116, 8.222], [10.006, 3.238, 6.691], [1.884, 0.399, 12.753], [5.563, 3.507, 11.832], [5.298, 10.439, 6.008], [5.27, 5.788, 10.124], [6.816, 2.485, 11.443], [10.113, 4.796, 7.136], [2.876, 5.554, 6.842], [8.895, 7.682, 8.88], [6.973, 2.149, 9.873], [8.158, 3.177, 11.973], [4.904, 9.909, 10.634], [10.247, 8.725, 11.243], [0.054, 2.199, 12.681], [8.03, 8.326, 7.675], [3.475, 4.452, 13.15], [1.516, 6.285, 6.257], [4.54, 0.03, 13.165], [0.733, 0.29, 11.569], [4.183, 9.732, 8.174], [6.576, 1.005, 12.129], [0.881, 2.665, 6.042], [4.234, 6.1, 6.119], [9.204, 8.752, 10.01], [8.21, 6.952, 13.397], [3.438, 2.155, 11.83], [3.654, 5.994, 9.814], [3.01, 3.944, 6.649], [10.464, 6.344, 6.798], [6.355, 4.455, 5.434], [4.367, 0.51, 7.212], [9.966, 4.874, 12.785], [0.534, 1.14, 10.227], [6.364, 6.499, 9.168], [2.219, 2.569, 6.96], [7.271, 3.165, 5.848], [0.342, 2.433, 9.306], [5.881, 8.039, 9.054], [9.401, 7.14, 5.792], [5.075, 1.674, 8.114], [5.313, 7.07, 16.97], [8.738, 9.877, 22.155], [1.978, 9.443, 16.903], [1.973, 6.947, 16.727], [5.238, 8.414, 20.762], [8.964, 6.005, 18.366], [1.738, 0.636, 20.575], [1.739, 3.162, 20.764], [6.989, 0.67, 22.531], [6.958, 8.492, 17.109], [3.627, 4.334, 15.706], [0.051, 1.7, 18.964], [6.987, 7.295, 21.052], [3.487, 5.921, 22.523], [7.343, 4.874, 17.703], [3.451, 2.821, 16.968], [1.739, 9.879, 22.156], [3.49, 8.729, 22.583], [8.736, 0.631, 20.572], [5.169, 0.325, 18.54], [6.861, 1.808, 18.911], [6.519, 2.878, 15.229], [5.151, 1.582, 16.902], [7.063, 7.051, 18.917], [6.817, 3.002, 17.21], [3.489, 0.671, 22.527], [1.739, 8.412, 20.764], [5.014, 3.94, 17.905], [5.239, 5.888, 20.57], [1.49, 5.828, 18.487], [3.488, 2.046, 21.056], [8.738, 3.157, 20.767], [5.238, 4.63, 22.152], [6.985, 3.481, 22.582], [3.487, 7.297, 21.053], [0.128, 3.246, 17.492], [6.987, 8.729, 22.578], [3.541, 8.245, 17.372], [3.448, 1.69, 18.862], [-0.01, 3.478, 22.582], [7.658, 0.054, 16.615], [5.239, 9.88, 22.155], [8.74, 8.408, 20.764], [-0.014, 5.919, 22.532], [8.639, 0.576, 18.363], [3.504, 6.771, 18.864], [8.742, 5.88, 20.571], [1.655, 0.306, 18.445], [1.733, 5.885, 20.573], [3.489, 3.48, 22.581], [-0.182, 4.536, 19.068], [0.163, 8.461, 16.439], [-0.012, 7.292, 21.057], [2.088, 4.06, 17.811], [5.485, 5.78, 18.466], [-0.085, 5.392, 16.922], [-0.011, 8.728, 22.583], [6.988, 5.922, 22.523], [5.056, 9.576, 16.8], [1.738, 4.629, 22.155], [6.987, 2.044, 21.057], [0.063, 7.215, 18.945], [0.432, 3.325, 15.457], [-0.011, 2.043, 21.056], [5.238, 3.163, 20.761], [3.506, 9.59, 18.869], [8.788, 7.635, 16.97], [-0.249, 9.869, 17.988], [5.241, 0.637, 20.574], [8.738, 4.628, 22.155], [-0.014, 0.668, 22.527], [1.651, 1.643, 16.93], [6.937, 9.708, 18.764], [-0.104, 9.789, 15.161], [6.854, 8.709, 15.003], [1.517, 5.181, 15.186], [5.292, 4.608, 14.326], [6.508, 8.845, 12.471], [6.09, 0.484, 15.171], [0.738, 1.259, 14.715], [3.134, 1.67, 14.592], [8.782, 2.37, 17.246]]}, "run_times": ["melt and quench of 2 cells with the learned potential PET-MAD, 64 runs (154 atoms): 1,945 to 4,539 s each on 4 vCPUs (AMD EPYC, Intel Xeon).", "r²SCAN relaxation in VASP, 128 runs (154 atoms): 628 to 22,147 s each on 16 vCPUs (AMD EPYC, Intel Xeon).", "HSE06 single point in VASP, 4 runs (154 atoms): 990 to 1,889 s each on 16 vCPUs (AMD EPYC)."]}